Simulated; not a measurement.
{"formula": "Nd3Ga3Ge2O10S3", "space_group": "P-62c", "property": "relaxed structure and ground state", "method": {"name": "MS2", "program": "VASP 6.6.1", "in_general": "The crystal is relaxed with density functional theory in VASP, a plane-wave PAW code, using MS2, a meta-GGA functional, with spin. DFT starts from a learned potential's guess (PET-MAD or PET-OMat) where that lies near the starting structure, and from the starting structure too where the guess goes far. A few collinear magnetic orders are tried wherever a moment survives, and the relaxation keeps the starting symmetry unless such an order lowers it. All this is at 0 K, for perfectly ordered crystals, without zero-point energy, spin–orbit coupling, a Hubbard U or long-range dispersion forces. VASP gives the energies, forces and stresses, and our own optimiser moves the atoms and the cell, with the stress corrected for the finite cutoff. In our tests, runs on one structure settled in states up to 0.17 eV per atom apart, and volumes were up to 8% too small.", "caveats": ["Holding 4f in the core can leave false steps in formation energy against La and Lu, which keep it in the valence. We haven't measured them in MS2. A frozen 4f shell overstates the lanthanides' contraction. In our r²SCAN tests against measured cells, insulators' volumes were typically 2% too large with Pr or Nd and 1 to 2% too small with Dy to Tm, against 0.5% too large with Y, La or Lu.", "The starting structure is from Yan et al., Dalton Transactions, 2025, doi:10.1039/d5dt01100k, with one misprinted coordinate corrected.", "Our PAW files hold the 4f electrons of Nd in the core, as those of a trivalent ion, so its 4f moments and levels are left out unless a method treats that shell by name."]}, "notes": ["Nd is calculated as trivalent, with its 4f electrons held in the core, so their moment and levels are left out.", "Holding 4f in the core can leave false steps in formation energy against La and Lu, which keep it in the valence. We haven't measured them in MS2. A frozen 4f shell overstates the lanthanides' contraction. In our r²SCAN tests against measured cells, insulators' volumes were typically 2% too large with Pr or Nd and 1 to 2% too small with Dy to Tm, against 0.5% too large with Y, La or Lu."], "values": {"volume_Å3_per_atom": 15.27, "density_g_per_cm3": 5.4, "formation_energy_eV_per_atom": -2.205, "band_gap_eV": 3.54, "magnetic_order_without_4f_moments": "none"}, "structure": {"cell": {"a": 10.053, "c": 7.33}, "sites": [["Nd", "6h", 0.0311, 0.3861, 0.25], ["Ga", "6g", 0.8094, 0, 0], ["Ge", "4f", "1/3", "2/3", 0.006], ["O", "2c", "1/3", "2/3", 0.25], ["O", "6g", 0.1794, 0, 0], ["O", "12i", 0.1578, 0.5025, 0.5374], ["S", "6h", 0.0223, 0.6915, 0.25]], "relaxed_in": "MS2", "starting_structure": "a measured one, from a paper's table", "before_relaxation": {"space_group": "P-62c", "cell": {"a": 10.068, "c": 7.38}, "sites": [["Nd", "6h", 0.0252, 0.3821, 0.25], ["Ga", "6g", 0.8088, 0, 0], ["Ge", "4f", "1/3", "2/3", 0.0101], ["O", "2c", "1/3", "2/3", 0.25], ["O", "6g", 0.1778, 0, 0], ["O", "12i", 0.1594, 0.5029, 0.5357], ["S", "6h", 0.0183, 0.6896, 0.25]]}}, "notes_on_the_results": {"notes": ["Relaxed Nd₃Ga₃Ge₂O₁₀S₃: space group P-62c, 42 atoms in the primitive cell, 15.27 Å³ per atom, 5.40 g/cm³", "Neighbours: Nd has 7 O at 2.33 to 2.94 Å and 2 S at 3.10 and 3.11 Å [1 more S at 3.89 Å]. Ga has 2 O at 1.86 Å (114° apart) and 2 S at 2.25 Å [GaO₂S₂ tetrahedron, angles 104 to 114°]. Ge has 4 O (3 at 1.74 and 1 at 1.79 Å) [GeO₄, with angles of 101 and 117°]. O1 has 2 Ge at 1.79 Å (180° apart) and 3 Nd at 2.94 Å. O2 has 2 Ga at 1.86 Å (126° apart) and 2 Nd at 2.67 Å. O3 has 1 Ge at 1.74 Å and 2 Nd at 2.33 and 2.44 Å. S has 2 Ga at 2.25 Å (109° apart) and 2 Nd at 3.10 and 3.11 Å. The shortest Ga–Ga distance is 3.32 Å, Nd–Ge 3.44 Å, Ge–Ge 3.58 Å, Nd–Ga 3.60 Å and Nd–Nd 3.70 Å.", "Formation energy: −2.205 eV per atom, from double hcp Nd (space group P6_3/mmc), α-Ga (space group Cmce), Ge (space group Fd-3m), O₂ molecules and orthorhombic S₈ (space group Fddd).", "Magnetism: no moments survive from a start with parallel spins. Nd's 4f moment is left out, since its 4f electrons are held in the core.", "Band gap (MS2): 3.54 eV. Whether it is direct is left open, since the calculated cell is nearly 2 copies of a smaller one, whose bands it folds together."]}, "run_times": {"this_calculation": ["The learned potential PET-OMat, first guess at the structure, which DFT may not use (42 atoms): 10 s on 4 vCPUs (Intel Xeon).", "VASP, MS2 single point, 2 runs (42 atoms): 9.0 min (36 k-points) and 12 min (12 k-points, spin-polarised, light settings) on 16 vCPUs (AMD EPYC).", "The learned potential PET-OMat, finite-difference Hessian to precondition DFT's relaxation (42 atoms): 14 s on 4 vCPUs (AMD EPYC).", "VASP, MS2 relaxation (42 atoms, 12 k-points, 4 steps): 26 min on 16 vCPUs (AMD EPYC).", "VASP, MS2 single point with band energies (42 atoms, 36 k-points, bands at 27 k-points): 26 min on 16 vCPUs (AMD EPYC).", "Together these used 19 vCPU-hours."]}}